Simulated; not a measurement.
{"formula": "Rb2Np3HfO12", "space_group": "R-3m", "property": "band gap", "method": {"name": "HSE06, without phonons or spin–orbit coupling", "program": "dft", "known_error": "We have no test on such magnets, and in our tests on four magnetic dioxides of actinides HSE06 missed the measured gap by 0.3 eV on average."}, "notes": ["Whether the gap is direct is judged in the zone of the magnetic cell, which is twice as large as the crystal's primitive cell and folds its bands.", "Spin–orbit coupling, which is left out, splits a partly filled f shell, and may change this gap markedly.", "The remaining notes are on the crystal's structure and ground state.", "A partly filled 5f shell has several states in r²SCAN, and a calculation can end in one that is up to 0.1 eV per atom above the lowest, with another gap and another ranking of the magnetic orders.", "The ground state's moments on neptunium are the spins alone, without the orbital moments that spin–orbit coupling brings. The real moments on neptunium, and their order, may be quite different, or they may vanish.", "r²SCAN puts the filled 5f levels of neptunium too high and the empty ones too low, so the real gap may be much wider than r²SCAN's, as it was by 1.5 to 2 eV in our tests of three dioxides.", "r²SCAN can choose the wrong magnetic order, or give one to a crystal that really has none."], "caution": "The crystal's structure or ground state is in some doubt; see the notes after the results.", "structure": {"cell": {"a": 7.828, "c": 18.341}, "sites": [["Rb", "6c", 0, 0, 0.3728], ["Np", "9d", 0.5, 0, 0.5], ["Hf", "3a", 0, 0, 0], ["O", "18h", 0.1269, 0.8731, 0.9373], ["O", "18h", 0.1284, 0.8716, 0.1905]], "relaxed_in": "r²SCAN", "starting_structure": "a calculated one from the Alexandria database"}, "values": {"band_gap_eV": 3.46, "gap_type": "indirect, but nearly direct", "least_direct_gap_eV": 3.49, "band_gap_with_spin_orbit_eV": null}, "ground_state": {"method": "r²SCAN", "program": "dft", "energy_above_hull_meV_per_atom": 36, "band_gap_eV": 1.68, "band_gap_with_spin_orbit_eV": 1.37, "magnetic_order": "antiferromagnetic", "kind_of_order_is_decided_in_this_method": false}, "notes_on_the_results": {"notes": ["HSE06 with spin–orbit coupling isn't set up here for magnets. The change that the coupling makes in r²SCAN would leave a gap of 3.14 eV, but what it does to this partly filled shell there needn't hold in HSE06.", "The remaining notes are on the crystal's structure and ground state.", "The magnetic order is undecided, since the lowest states are too close to rank with confidence.", "The ground state's band edges weren't searched for again with spin–orbit coupling, so its gap with that may be too wide."]}, "run_times": {"this_property": ["HSE06 single point with band energies, 2 runs (36 atoms, 16 k-points, bands at 4 k-points, spin-polarised): 11 to 17 min each on 32 vCPUs (Intel Xeon).", "PBEsol+U single point, 2 runs (36 atoms, 4 k-points, spin-polarised): 64 s to 1.7 min each on 4 vCPUs (Intel Xeon).", "PBEsol+U search for the lowest filling of the orbitals (36 atoms, 4 k-points, spin-polarised, light settings): 1.9 min on 4 vCPUs (Intel Xeon).", "Together these used 15 vCPU-hours."]}}